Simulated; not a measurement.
{"formula": "RbPu4O12", "space_group": "C2/m", "property": "magnetic ground state among collinear orders", "method": {"name": "r²SCAN", "program": "dft", "known_error": "On compounds of Ce, Yb and the actinides in our tests, it told rightly whether a magnet has a net moment or is an antiferromagnet in 29 of 41, and gave moments to 30 of 43 that have no magnetic order."}, "notes": ["The moments are spins alone, and a site's is that within a sphere whose radius is about 0.4 of its atom's shortest bond.", "A label such as Pu1 counts that element's sites, in the structure's order.", "The values with spin–orbit coupling rest on a further run, with no atom moved and the spins started along c. All the others leave it out. A small change in an actinide's spin doesn't show that the coupling matters little.", "A partly filled 5f shell has several states in r²SCAN, and a calculation can end in one that is up to 0.1 eV per atom above the lowest, with another gap and another ranking of the magnetic orders. An order of the 5f electrons can distort a crystal far more here than it really does: in our tests it strained a cubic one by 3.5%.", "The moments on plutonium are the spins alone, without the orbital moment, which opposes the spin and is usually as large or larger. The real moments on plutonium, and their order, may be quite different, or they may vanish.", "r²SCAN puts the filled 5f levels of plutonium too high and the empty ones too low, so the real gap may be much wider than r²SCAN's, as it was by 1.5 to 2 eV in our tests of three dioxides."], "caution": "Some of these results are doubtful; see the notes after them.", "structure": {"cell": {"a": 8.427, "b": 11.804, "c": 7.32, "beta": 124.54}, "sites": [["Rb", "2a", 0, 0, 0], ["Pu", "2c", 0, 0, 0.5], ["Pu", "2d", 0, 0.5, 0.5], ["Pu", "4e", 0.25, 0.25, 0], ["O", "4g", 0, 0.2477, 0], ["O", "4i", 0.2793, 0, 0.4904], ["O", "8j", 0.1039, 0.1157, 0.7268], ["O", "8j", 0.1447, 0.3662, 0.7906]], "relaxed_in": "r²SCAN", "starting_structure": "a calculated one from the Alexandria database"}, "values": {"magnetic_order": "ferromagnetic", "kind_of_order_is_decided_in_this_method": true, "net_moment_μB_per_formula_unit": 9.0, "magnetisation_T": 0.35, "site_moments_μB": {"Pu1": 1.83, "Pu2": 2.44, "Pu3": 1.91, "O2": -0.14, "O4": -0.12, "O1": -0.13, "O3": -0.09}, "with_spin_orbit": {"sizes_of_spin_moments_μB": {"Pu": {"from": 1.66, "to": 2.3}}, "net_spin_moment_μB_per_formula_unit": 8.43}, "without_it_on_the_same_k_points": {"sizes_of_spin_moments_μB": {"Pu": {"from": 1.83, "to": 2.44}}, "net_spin_moment_μB_per_formula_unit": 9.0}, "list_of_orders_from_another_structure_or_filling": [{"order": "parallel spins", "energy_meV_per_magnetic_atom": 0}, {"order": "spins opposed in none of the Pu1–Pu2 pairs at 4.21 Å, none of the Pu3–Pu3 pairs at 4.21 Å and half of the Pu1–Pu3 pairs at 4.22 Å", "energy_meV_per_magnetic_atom": 6.0}, {"order": "spins opposed in all of the Pu1–Pu2 pairs at 4.21 Å, none of the Pu3–Pu3 pairs at 4.21 Å and all of the Pu1–Pu3 pairs at 4.22 Å", "energy_meV_per_magnetic_atom": 7.8}]}, "ground_state": {"method": "r²SCAN", "program": "dft", "energy_above_hull_meV_per_atom": 115}, "notes_on_the_results": {"notes": ["By their coarse meshes of k-points, the list's energies can be several meV off.", "The runs in the list of orders had another structure, spin state or filling of the orbitals than the ground state, so their energies don't measure the coupling of its spins.", "The crystal's relaxation began in space group Im-3m with 17 atoms in the primitive cell, and didn't keep that symmetry.", "The pairs that O bridges at over 140° are Pu–O–Pu at 4.22 Å (175 to 179°).", "This is the lowest state found from 23 collinear starts. The list's distances and energies, per Pu, are from rougher runs with fewer k-points, on one structure close to the final one. With the two compared states relaxed and with the full k-points, the best other state (spins opposed in all of the Pu1–Pu2 pairs at 4.21 Å, none of Pu3–Pu3 at 4.21 Å and all of Pu1–Pu3 at 4.22 Å) lies 7.2 meV per Pu higher. The list leaves out further states, from +8.7 up.", "The starting structure's symmetry leaves electrons in a partly filled degenerate level, so strains that split it were tried too, and led to this state.", "Parallel spins gain 425 meV per Pu on leaving the crystal's symmetry, under which the electrons share a degenerate level's orbitals equally. That comes from filling some of those orbitals rather than others, together with the distortion, and mostly from the filling if the atoms hardly move.", "Spin–orbit coupling, which the search of orders leaves out, splits an f shell's levels by itself, so the real crystal may gain nothing by distorting."]}}